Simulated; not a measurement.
{"formula": "WC", "space_group": "P-6m2", "property": "dilute substitutional solute", "of": {"solute": "Ga"}, "method": {"name": "r²SCAN supercell, relaxed in a fixed cell and corrected for its strain", "program": "dft", "known_error": "In pure non-magnetic metals, plain r²SCAN missed 22 measured heats of solution by 0.13 eV on average and up to 0.5, 32 changes of volume by 0.6 Å³ and up to 3.8, with transition metals' the worst, and 18 bindings with a vacancy by 0.07 eV and up to 0.2, and all three heats at saturation were 0.3 to 0.7 eV too high; no compound was checked."}, "notes": ["One atom of Ga took the place of one of W or C in a supercell of 64 atoms that repeats every 9.6 Å, and the atoms were relaxed in the fixed cell. Each of two unlike sites was calculated.", "No site between the atoms was calculated. Each relaxation kept its starting symmetry, so a lower form with less would have been missed. Zero-point motion and the entropy of vibrations are left out.", "The values leave out spin–orbit coupling."], "values": {"replaces": "W", "heat_of_solution_from_its_element_eV": 4.43, "chemical_potential_of_the_replaced_atom_for_that_heat_from_its_element_eV": -0.35, "heat_of_solution_at_saturation_eV": 4.45, "change_of_volume_Å3_per_solute_atom": 0.7}, "structure": {"cell": {"a": 2.912, "c": 2.836}, "sites": [["W", "1a", 0, 0, 0], ["C", "1d", "1/3", "2/3", 0.5]], "relaxed_in": "r²SCAN", "starting_structure": "a measured one from the Crystallography Open Database"}, "ground_state": {"method": "r²SCAN", "program": "dft", "energy_above_hull_meV_per_atom": 0, "magnetic_order": "none"}, "notes_on_the_results": {"notes": ["Its heat of solution on W is 4.43 eV, counted from α-Ga (space group Cmce). That is for the growth of the host that favours the solute most, with a chemical potential, counted from the element at 0 K, of −0.35 eV for W, in equilibrium with elemental C. It would be 5.43 eV on C, in the growth that favours each. At saturation the heat on W is 4.45 eV, with chemical potentials, counted from the elements at 0 K, of −0.02 eV for Ga and −0.35 eV for W, in equilibrium with elemental C and solid WGa₄ (structure by analogy). The higher that is, the less dissolves.", "Relaxing moves the nearest atoms: 6 C by 0.09 Å outwards on average. By the cell's stress and the host's bulk modulus, each atom of Ga would swell the crystal by 0.7 Å³, or 7% of a mean atom's volume. No moment was put on the solute."]}, "run_times": {"this_property": ["Choice of a supercell: 3 s on 16 vCPUs (AMD EPYC).", "r²SCAN single point, 4 runs: from 9 s (2 atoms, 6,912 k-points) to 2.2 min (64 atoms, 3×3×3 k-mesh, spin-polarised) on 4 vCPUs, summing to 2.9 min.", "r²SCAN single point, 3 runs (64 atoms): from 43 s (3×3×3 k-mesh, spin-polarised) to 91 s (6×6×6 k-mesh) on 16 vCPUs (AMD EPYC), summing to 3.5 min.", "r²SCAN relaxation in a fixed cell, 4 runs (64 atoms, 3×3×3 k-mesh): from 31 s (5 steps) to 64 s (4 steps) on 16 vCPUs, summing to 2.7 min.", "Together these used 1.8 vCPU-hours.", "Its runs, timed or not, include those on the perfect crystal, but not any shared ones behind its elements' energies and its competing phases."]}}